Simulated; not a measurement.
{"formula": "Ca2HfZrO6", "space_group": "P2_1/c", "property": "lattice thermal conductivity", "of": {"temperature_K": 600}, "method": {"name": "the phonons' Boltzmann equation with three-phonon, four-phonon and isotope scattering, and wave-like tunnelling between branches, on forces from r²SCAN", "program": "The DFT code, phono3py 4.13 and FourPhonon 1.3, with our own scripts for the force constants", "known_error": "In our test of r²SCAN near 300 K on 7 crystals with such strongly damped phonons, it was typically a factor of 1.4 from the measured value, and mostly too low."}, "notes": ["Hf and Zr are ordered here on sites with like surroundings, over which a real sample may mix them at random. The conductivity is the ordered model's. Scattering by disorder is left out, so the disordered alloy's may be several times lower, above all where it mixes unlike masses.", "The conductivity is a mean over directions, for the perfect lattice as it is at 0 K, whether or not that survives to this temperature.", "The force constants were fitted to the forces in 70 randomly displaced supercells, with Born charges found by perturbation theory with r²SCAN.", "The strongest bonds set the cubic forces' share, which says little of a loosely held atom.", "The carriers' medians are weighted by the heat that each mode carries, and that of the free path needn't be the product of the other two. These medians follow whichever modes still carry the heat, so more scattering can raise them.", "Branches are counted from the lowest at each wavevector.", "The phonons' mesh has 315 wavevectors, and a listed mode's share of the heat is that of all its equivalent wavevectors together. The modes nearest Γ also stand for the longer waves that the mesh misses, so their shares, and those of the lowest frequencies, depend on the mesh. The four-phonon rates are sampled at random, so the lifetime and share of a mode that is scattered mostly that way can be far off.", "Tunnelling between branches is in the conductivity, and is left out of the shares of the heat and of the medians.", "An element's sites are numbered in the order in which the structure lists them.", "Wavevectors q are in the reciprocal axes of the conventional cell.", "The values leave out spin–orbit coupling.", "The remaining notes are on the crystal's structure and ground state.", "The gap in r²SCAN is typically 20 to 30% too narrow, by our tests."], "caution": "Some of these results are doubtful; see the notes after them.", "structure": {"cell": {"a": 5.567, "b": 5.753, "c": 9.737, "beta": 124.85}, "sites": [["Ca", "4e", 0.2367, 0.051, 0.7501], ["Hf", "2a", 0, 0, 0], ["Zr", "2d", 0.5, 0, 0.5], ["O", "4e", 0.1407, 0.2016, 0.4436], ["O", "4e", 0.2449, 0.6998, 0.444], ["O", "4e", 0.3549, 0.0401, 0.2489]], "relaxed_in": "r²SCAN", "starting_structure": "a calculated one from the Alexandria database"}, "values": {"conductivity_W_per_m_K": 2.5, "conductivity_by_axis_W_per_m_K": {"a": 2.5, "b": 2.2, "c": 2.7}, "principal_conductivities_W_per_m_K": [2.2, 2.5, 2.8], "isotopically_pure_conductivity_W_per_m_K": 2.5, "conductivity_in_100_nm_grains_W_per_m_K": 2.2, "conductivity_by_axis_within_one_100_nm_grain_W_per_m_K": {"a": 2.2, "b": 2.0, "c": 2.3}, "frequency_below_which_heat_is_carried_in_100_nm_grains_cm-1": {"50%": 78, "90%": 338}, "percent_of_heat_by_the_lowest_three_branches_in_100_nm_grains": 64, "lattice_thermal_diffusivity_mm2_per_s": 0.82, "isochoric_heat_capacity_MJ_per_m3_K": 3.04, "heat_carriers": {"median_free_path_nm": 16, "median_speed_km_per_s": 3.4, "median_lifetime_ps": 3.6, "percent_of_heat_capacity_that_carries_half_the_heat": 0.4}, "frequency_below_which_heat_is_carried_cm-1": {"50%": 64, "90%": 299}, "percent_of_heat_by_frequency_cm-1": {"0 to 50": 27, "50 to 100": 45, "100 to 150": 7, "150 to 200": 4, "200 to 250": 3, "250 to 300": 3, "300 to 350": 2, "350 to 400": 2, "400 to 450": 1, "over 450": 4}, "percent_of_heat_by_branch": {"1": 27, "2": 21, "3": 23, "4": 3, "5": 1, "6": 1, "7 to 60": 25}, "modes_that_carry_the_most_heat": [{"branch": 3, "at": "q = (0, 0, 1/5)", "equivalent_wavevectors": 2, "frequency_cm-1": 60, "speed_km_per_s": 6.8, "lifetime_ps": 8.1, "percent_of_heat": 4.0}, {"branch": 3, "at": "q = (0, 1/7, 0)", "equivalent_wavevectors": 2, "frequency_cm-1": 61, "speed_km_per_s": 6.9, "lifetime_ps": 6.4, "percent_of_heat": 3.7}, {"branch": 3, "at": "q = (1/9, 0, −1/5)", "equivalent_wavevectors": 2, "frequency_cm-1": 51, "speed_km_per_s": 6.5, "lifetime_ps": 8.6, "percent_of_heat": 3.6}, {"branch": 1, "at": "q = (0, 0, 1/5)", "equivalent_wavevectors": 2, "frequency_cm-1": 32, "speed_km_per_s": 3.6, "lifetime_ps": 25, "percent_of_heat": 3.5}, {"branch": 3, "at": "q = (1/9, 0, 0)", "equivalent_wavevectors": 2, "frequency_cm-1": 55, "speed_km_per_s": 6.4, "lifetime_ps": 6.9, "percent_of_heat": 3.0}, {"branch": 1, "at": "q = (1/9, 0, −1/5)", "equivalent_wavevectors": 2, "frequency_cm-1": 30, "speed_km_per_s": 3.9, "lifetime_ps": 18, "percent_of_heat": 2.7}, {"branch": 3, "at": "q = (0, 1/7, 1/5)", "equivalent_wavevectors": 4, "frequency_cm-1": 82, "speed_km_per_s": 6.1, "lifetime_ps": 3.7, "percent_of_heat": 2.6}, {"branch": 1, "at": "q = (1/9, 0, 0)", "equivalent_wavevectors": 2, "frequency_cm-1": 33, "speed_km_per_s": 3.9, "lifetime_ps": 15, "percent_of_heat": 2.4}], "heat_capacity_weighted_anharmonic_linewidth_percent_of_frequency": 6.1, "cubic_forces_at_classical_thermal_displacements_percent_of_harmonic": 21, "four_phonon_percent_of_heat_carrying_phonons_scattering": 18, "tunnelling_percent_of_conductivity": 32}, "ground_state": {"method": "r²SCAN", "program": "dft", "energy_above_hull_meV_per_atom": 0, "magnetic_order": "none"}, "notes_on_the_results": {"notes": ["The direction of the lowest principal value lies along b.", "The conductivity would be 19% higher without four-phonon scattering, and unchanged in the relaxation-time approximation.", "Our own correction for the longest sound waves, which phono3py's mesh samples poorly, gives 13% of the conductivity.", "The grains' walls are taken to scatter every phonon. The conductivity in grains includes 0.79 W/(m K) of tunnelling, which was calculated again with the walls' scattering added to the modes' widths. The values by axis within one grain include tunnelling.", "Tunnelling isn't calculated again for the mean values without four-phonon scattering and with one isotope of each element, but is held at 0.79 W/(m K).", "By the fitted force constants, the lowest optical mode at Γ is 90 cm⁻¹, with 40% of its kinetic energy on Hf, 40% on O (20% on O1 and 19% on O2) and 10% on Ca; and the lowest mode of the waves that double the cell, at q = (1/2, 1/2, 1/2), is 68 cm⁻¹, with 34% of its kinetic energy on Ca, 29% on O (13% on O1 and 13% on O2), 26% on Hf and 11% on Zr. A mode can be low because its atoms are heavy, so these shares needn't show which atom is held most loosely.", "At 600 K its phonons are strongly damped. Heat then also shifts their frequencies, which is left out, and can change the value by a third or more.", "A separate calculation of its harmonic spectrum, by frozen waves, found no imaginary mode at its own wavevectors."]}, "run_times": {"this_property": ["Drawing of randomly displaced supercells: 2 s on 4 vCPUs (AMD EPYC).", "r²SCAN single point, 74 runs: from 7 s (60 atoms, 2×2×2 k-mesh) to 31 s (100 atoms, 2×2×2 k-mesh) on 16 vCPUs (AMD EPYC), summing to 19 min.", "r²SCAN DFPT permittivity and Born charges with their ground state (20 atoms, 36 k-points, further k-points of its own for the field's response): 23 s on 16 vCPUs (AMD EPYC).", "phono3py and FourPhonon, phonon Boltzmann transport with three-phonon scattering and randomly sampled four-phonon processes, after a fit of force constants to given forces (20 atoms, 315 three-phonon q-points): 7.0 min on 16 vCPUs (AMD EPYC).", "Together these used 7.0 vCPU-hours."]}}